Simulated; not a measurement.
{"formula": "Ba2Sn3Ge2", "space_group": "C2/m", "property": "orbital make-up of the electronic states", "method": {"name": "r²SCAN, with Löwdin's projections of the states", "program": "our DFT code", "known_error": "In our tests on 61 crystals, our DFT code and VASP agreed within 0.05 eV on a centre and 1 point on a share nine times in ten, but another choice of orbitals often changes a share by 10 to 60% of itself, and typically moves a centre by 0.1 eV, or by 0.3 for an early metal's d and 0.7 for a metal's p."}, "notes": ["Our DFT code projects the states on free atoms' orbitals, made orthogonal by Löwdin's method, and our own script averages over energy, so counts and shares are approximate.", "A shell's centre is the mean energy of the middle 80% of its filled states, over all its element's atoms, and its marks are the means around their 10% and 90% points. Its count includes its share of the bonds, so a formally empty shell has one too.", "Energies are from the Fermi level, and states are counted down to −17 eV. A shell may have gaps between its marks, so its centre is a mean and needn't be a level. Weight in a distant band can pull a mark far out, and the centre too.", "Densities of states are of both spins, and are converged to about 5%, except beside narrow peaks and in dips. Those at the Fermi level are averaged over about 0.1 eV, so beside a steep edge they take in its tail.", "The rest of the states lies in shells that aren't named, such as most elements' outer s, or in no orbital, as between the atoms. Most metals' empty p shells aren't projected on, so their neighbours' counts and shares take in part of that weight.", "The empty d shell of Ba is projected on for the shares, and not for the counts.", "The d shell of Ba is wide enough to take in part of the neighbours' states, so its weight at the Fermi level can be too high.", "These states are calculated without spin–orbit coupling, which would split Ba 5p and Sn 5p."], "structure": {"cell": {"a": 13.223, "b": 4.383, "c": 7.63, "beta": 90.36}, "sites": [["Ba", "4i", 0.3519, 0, 0.2769], ["Sn", "2a", 0, 0, 0], ["Sn", "4i", 0.3654, 0, 0.791], ["Ge", "4i", 0.0714, 0, 0.3965]], "relaxed_in": "r²SCAN", "starting_structure": "a calculated one from the Alexandria database"}, "values": {"filled_shells": {"Ba 5p": {"electrons_per_atom": 6.0, "centre_eV": -13.94, "lower_mark_eV": -14.1, "upper_mark_eV": -13.5}, "Sn 5s": {"electrons_per_atom": 1.6, "centre_eV": -6.78, "lower_mark_eV": -9.9, "upper_mark_eV": -2.4}, "Sn 5p": {"electrons_per_atom": 2.8, "centre_eV": -2.42, "lower_mark_eV": -7.6, "upper_mark_eV": -0.6}, "Ge 4s": {"electrons_per_atom": 1.5, "centre_eV": -8.66, "lower_mark_eV": -10.7, "upper_mark_eV": -4.4}, "Ge 4p": {"electrons_per_atom": 3.1, "centre_eV": -3.06, "lower_mark_eV": -8.1, "upper_mark_eV": -0.8}}, "states_at_the_fermi_level_per_eV_per_atom": 0.3, "mean_states_per_eV_per_atom_in_ranges_from_the_fermi_level": {"−1.5 to 0 eV": 0.49, "−0.3 to 0 eV": 0.33, "0 to 0.3 eV": 0.29, "0 to 1.5 eV": 0.43}, "shares_at_the_fermi_level_percent": {"Sn 5p": 38, "Ge 4p": 25, "Ba 5d": 24, "Sn 5s": 5, "Ge 4s": 3, "the rest": 4}, "states_at_the_fermi_level_per_eV_per_atom_of_its_element": {"Ba 5d": 0.26, "Sn 5s": 0.038, "Sn 5p": 0.27, "Ge 4s": 0.028, "Ge 4p": 0.26}}, "ground_state": {"method": "r²SCAN", "program": "our DFT code", "energy_above_hull_meV_per_atom": 82, "magnetic_order": "none"}, "notes_on_the_results": {"notes": ["Within 1.5 eV of the Fermi level the density of states, per eV and atom and averaged over about 0.1 eV, is highest (0.67) at −0.85 eV. Within 1.5 eV of the Fermi level it is lowest (0.28) at +0.10 eV."]}, "run_times": {"this_property": ["Our DFT code, r²SCAN single point with density of states, 2 runs (7 atoms, 405 k-points, 2,304-point k-mesh for the density of states): 46 to 57 s each on 16 vCPUs (AMD EPYC).", "Of these, the runs added for the analysis of the shells (methods run: r²SCAN) used 15 vCPU-minutes.", "Of these, the runs added for the analysis of the Fermi level (methods run: r²SCAN) used 12 vCPU-minutes.", "A calculation may also rest on runs that weren't added for it."]}}